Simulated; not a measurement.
{"formula": "ScW4O12", "space_group": "C2/m", "property": "Bader charges", "method": {"name": "r²SCAN+U (U = 3 eV on W), with Bader's analysis of the density", "program": "our DFT code", "known_error": "In our tests on over 100 crystals, our DFT code's and VASP's mean charges of an element differed by 0.01 e in the median, and by about 0.3 e at most, in perchlorates, where our DFT code's match a calculation with all the electrons."}, "notes": ["Sites are numbered by element in the order of the structure's list, and are given only where an element's atoms differ by 0.05 e or more.", "A Bader charge is not an oxidation state: in a salt it's usually smaller, and in an alloy it also counts how the atoms share the space.", "Our own script averages the atoms' charges, and gives any maximum of the density on a bond between two like atoms of a non-metal or metalloid to those atoms.", "Electrons between the atoms, as in an electride, count as an atom's unless the density has a maximum there.", "The values leave out spin–orbit coupling.", "The remaining notes are on the crystal's structure and ground state.", "The magnetic orders were compared without spin–orbit coupling, which is strong on W, and can change which is lowest.", "r²SCAN+U can choose the wrong magnetic order, or give one to a crystal that really has none.", "A U can give moments to a compound with one d electron that really has none, as it does the metal SrVO₃, and VO₂, whose ions really pair."], "caution": "The crystal's structure or ground state is in some doubt; see the notes after the results.", "values": {"mean_charges_e": {"Sc": 2.12, "W": 3.02, "O": -1.18}, "charges_of_unlike_sites_e": {"W1": 3.12, "W2": 2.91, "O1": -1.24, "O2": -1.21, "O3": -1.2, "O4": -1.12}, "mean_basin_volumes_Å3": {"Sc": 8.6, "W": 9.5, "O": 13.5}}, "structure": {"cell": {"a": 10.515, "b": 7.628, "c": 7.315, "beta": 133.89}, "sites": [["Sc", "2a", 0, 0, 0], ["W", "4e", 0.25, 0.25, 0], ["W", "4f", 0.25, 0.25, 0.5], ["O", "4i", 0.2211, 0, 0.4046], ["O", "4i", 0.2367, 0, 0.045], ["O", "8j", 0.0059, 0.2532, 0.8188], ["O", "8j", 0.1985, 0.2057, 0.6981]], "relaxed_in": "r²SCAN+U (U = 3 eV on W)", "starting_structure": "a calculated one from the Alexandria database"}, "ground_state": {"method": "r²SCAN+U", "program": "our DFT code", "energy_above_hull_meV_per_atom": 81, "magnetic_order": "antiferromagnetic"}, "notes_on_the_results": {"notes": ["The remaining notes are on the crystal's structure and ground state.", "Against the structure on which the magnetic orders were first compared, the lowest one's relaxation shifts atoms by up to 0.09 Å.", "The crystal comes out as a metal with its U, which suits insulators: a U favours moments, and an order of charges or orbitals that would open a gap can be missed."]}, "run_times": {"this_property": ["Our DFT code, r²SCAN+U single point with Bader charges (34 atoms, 224 k-points, spin-polarised): 4.2 min on 16 vCPUs (Intel Xeon)."]}}